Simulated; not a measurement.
{"formula": "Ag2ZnSiO4", "space_group": "I-4", "property": "piezoelectric response", "method": {"name": "r²SCAN, from the Berry phases and stresses of strained cells, the Born charges and the vibrations at Γ, at 0 K", "program": "dft", "known_error": "In our tests of r²SCAN on three crystals like wurtzite, d₃₃ was 2 to 20% from the measured one, and a soft crystal's coefficients, or those whose electrons' and atoms' parts largely cancel, can be much further off."}, "notes": ["The coefficients are the independent ones of one domain, in Voigt's notation, with x along a and y in the plane of a and b. e is for a held strain, and d for a free crystal.", "The remaining notes are on the crystal's structure and ground state.", "r²SCAN puts Cu's and Ag's filled d levels too high, so such a compound's gap is typically 0.8 to 1.5 eV too narrow, and can close."], "caution": "Some of these results are doubtful; see the notes after them.", "structure": {"cell": {"a": 4.996, "c": 8.272}, "sites": [["Ag", "2a", 0, 0, 0], ["Ag", "2c", 0, 0.5, 0.25], ["Zn", "2b", 0, 0, 0.5], ["Si", "2d", 0, 0.5, 0.75], ["O", "8g", 0.1519, 0.2773, 0.6376]], "relaxed_in": "r²SCAN", "starting_structure": "a calculated one from the Alexandria database"}, "values": {"largest_longitudinal_e_C_per_m2": 0.38, "largest_longitudinal_d_pC_per_N": null, "largest_shear_d_pC_per_N": null, "size_of_hydrostatic_d_pC_per_N": 0.0, "largest_longitudinal_g_mV_m_per_N": 160, "largest_thickness_coupling_k2_percent": 1.1, "largest_shear_thickness_coupling_k2_percent": 17.2, "largest_clamped_film_e31f_C_per_m2": 0.75, "largest_harvesting_figure_GPa": 6.2, "e_C_per_m2": {"e14": 0.4, "e15": 0.03, "e31": -0.41, "e36": 0.13}, "d_pC_per_N": null, "elastic_constants_GPa": {"C11": 146, "C12": 123, "C13": 106, "C33": 124, "C44": 9.7, "C66": 29.7, "C16": -2.8}}, "ground_state": {"method": "r²SCAN", "program": "dft", "energy_above_hull_meV_per_atom": 14, "magnetic_order": "none"}, "notes_on_the_results": {"notes": ["Strain coefficients, for a free crystal, as calculated but too unsure to count: d₁₄ = 41.5, d₁₅ = 2.6, d₃₁ = −17.2 and d₃₆ = 1.0 pC/N.", "The longitudinal e is largest in size along (x, y, z) = (0.46, 0.67, 0.58), at +0.38 C/m². Of that, −0.59 comes from the electrons with the atoms held, and +0.97 from the atoms' shifts.", "A plate's most nearly longitudinal thickness vibration has a coupling k² of up to 1.1%, with the plate's normal along (x, y, z) = (0.44, 0.67, 0.60). Along it, the static permittivity with the cell held is 10.5, and the stiffness against stretching is 140 GPa. A shear thickness vibration's k² is up to 17.2%, with the normal along (x, y, z) = (0.73, 0.69, 0.00). Its motion is along (x, y, z) = (0.00, 0.00, 1.00), with an e of 0.40 C/m² in size and a stiffness at zero field of 9.7 GPa. The static permittivity along that normal is 9.1.", "In a film that its substrate holds in the plane, the transverse coefficient e₃₁,f, which is the charge on its faces for a stretch in the plane, is up to 0.75 C/m² in size, with the film's normal along (x, y, z) = (0.44, 0.73, 0.53). With that normal, e₃₁,f is −0.75 C/m² for a stretch along (x, y, z) = (0.79, −0.02, −0.62), against −0.29 for one across that. Of the −0.75, +0.81 comes from the electrons with the atoms held, and −1.56 from the atoms' shifts. The harvesting figure e₃₁,f²/ε is up to 6.2 GPa, with the normal along (x, y, z) = (0.44, 0.75, 0.50), where the film's relative permittivity is 10.3.", "The strain coefficients d are too unsure to count one by one, since together they would change by more than a quarter with C₁₁, C₂₂, … C₆₆ each 1 GPa stiffer and the vibrations stiffer by their likely error. Most of that change comes from the vibrations, the lowest of which is at 47 cm⁻¹. So stiffened, the largest longitudinal d would be 12.8 pC/N and the largest shear coefficient would be 29.8 pC/N. A plate's largest voltage coefficient g is less sensitive, and is 160 mV m/N in size, with the field along (x, y, z) = (0.49, 0.69, 0.54). The crystal isn't polar, so an equal pressure on all sides gives no polarisation.", "Those oversensitive figures came out as follows: the largest longitudinal d 17.1 pC/N and the largest shear coefficient 41.6 pC/N."]}, "run_times": {"this_property": ["r²SCAN DFPT Γ-point phonons, permittivity and Born charges with their ground state (8 atoms, 245 k-points, further k-points of its own for the field's response): 46 s on 16 vCPUs (AMD EPYC).", "r²SCAN single point with Berry-phase polarisation, 5 runs (8 atoms, 7×7×7 k-mesh): 25 to 60 s each on 4 vCPUs (AMD EPYC), summing to 3.7 min.", "Together these used 27 vCPU-minutes."]}}